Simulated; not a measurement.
{"series": "Capture at the levels of Mn_Si in orthorhombic Si₂N₂O", "what_changes": "the charge", "about": "These values are gathered from the members' own records, and the series may have further members that aren't given here. A pair of members is compared in the methods that have both. The methods disagree on it if two put it in opposite orders, each by more than any stated margin, and it's otherwise too close to tell if one is within that margin. Signs are counted likewise. A percentage is null where the mean size is within the margin. Agreement between methods doesn't show that they're right.", "quantities": [{"quantity": "the level above the valence band, in eV", "methods_and_checks": ["DFT, in supercells of 120 to 224 sites, with the screened hybrid HSE06, r²SCAN with 1/ε∞ of exact exchange (DD-r²SCAN), the middle-range hybrid HISS and plain r²SCAN. Each has its own band edges and its own curves, along the line between the two charges' minima. A small v is a vacancy. HSE06's levels passed their lab check, missing 55 measured ones, mostly in Si, Ge and GaN, by 0.13 eV on average (10% of the gap), while HISS's and r²SCAN's failed it. HSE06's differences within a host missed by 0.14 eV, nearly their own mean size, its only three in oxides were about 0.4 eV too shallow, and no gate oxide or silicon nitride was checked."], "members": [{"member": "(+1/0)", "HSE06": 1.02, "DD-r²SCAN": 1.32, "HISS": 1.08, "r²SCAN": 0.89}, {"member": "(0/-1)", "HSE06": 2.11, "DD-r²SCAN": 2.57, "HISS": 2.25, "r²SCAN": 1.97}, {"member": "(-1/-2)", "HSE06": 3.79, "DD-r²SCAN": 4.37, "HISS": 4.11, "r²SCAN": 3.45}], "agreement": {"margin": 0.03, "all methods": {"on_each_member's_sign": {"agree": 3, "disagree": 0}, "on_each_pair's_order": {"agree": 3, "disagree": 0}}, "DD-r²SCAN against HSE06": {"on_each_member's_sign": {"agree": 3, "disagree": 0}, "on_each_pair's_order": {"agree": 3, "disagree": 0}, "mean_difference": 0.447, "mean_absolute_difference_as_percent_of_the_mean_size": 19.4, "mean_absolute_difference_in_changes_between_members_as_percent_of_their_mean_size": 10.1}, "HISS against HSE06": {"on_each_member's_sign": {"agree": 3, "disagree": 0}, "on_each_pair's_order": {"agree": 3, "disagree": 0}, "mean_difference": 0.173, "mean_absolute_difference_as_percent_of_the_mean_size": 7.5, "mean_absolute_difference_in_changes_between_members_as_percent_of_their_mean_size": 9.4}, "r²SCAN against HSE06": {"on_each_member's_sign": {"agree": 3, "disagree": 0}, "on_each_pair's_order": {"agree": 3, "disagree": 0}, "mean_difference": -0.203, "mean_absolute_difference_as_percent_of_the_mean_size": 8.8, "mean_absolute_difference_in_changes_between_members_as_percent_of_their_mean_size": 7.6}}}, {"quantity": "the mean of the two charges' relaxation energies, in eV", "methods_and_checks": ["DFT, in supercells of 120 to 224 sites, with the screened hybrid HSE06, r²SCAN with 1/ε∞ of exact exchange (DD-r²SCAN), the middle-range hybrid HISS and plain r²SCAN. Each has its own band edges and its own curves, along the line between the two charges' minima. A small v is a vacancy. These missed their lab check: 20 in HSE06, mostly in GaN, were too large by 0.17 eV on average (53% of their mean), as an offset and not a factor, though changes within a host were good to 28%."], "members": [{"member": "(+1/0)", "HSE06": 0.99, "DD-r²SCAN": 1.01, "HISS": 1.06, "r²SCAN": 0.88}, {"member": "(0/-1)", "HSE06": 0.96, "HISS": 1.03, "r²SCAN": 0.89}, {"member": "(-1/-2)", "HSE06": 1.06, "DD-r²SCAN": 1.12, "HISS": 1.14, "r²SCAN": 0.97}]}, {"quantity": "the classical barrier to capturing an electron, in eV, where the level is in the gap and the curves give one under 2.5", "methods_and_checks": ["DFT, in supercells of 120 to 224 sites, with the screened hybrid HSE06, r²SCAN with 1/ε∞ of exact exchange (DD-r²SCAN), the middle-range hybrid HISS and plain r²SCAN. Each has its own band edges and its own curves, along the line between the two charges' minima. A small v is a vacancy. These missed their lab check: half of 16 in HSE06 were 0.12 to 2.3 eV where the measured activation energy is under 0.09, so a high one doesn't show that the real capture is slow."], "members": [{"member": "(+1/0)", "note": "HSE06's is over 2.5."}, {"member": "(0/-1)", "note": "HSE06's is over 2.5. r²SCAN's rests on an extended curve."}, {"member": "(-1/-2)"}]}, {"quantity": "the classical barrier to capturing a hole, in eV, where the level is in the gap and the curves give one under 2.5", "methods_and_checks": ["DFT, in supercells of 120 to 224 sites, with the screened hybrid HSE06, r²SCAN with 1/ε∞ of exact exchange (DD-r²SCAN), the middle-range hybrid HISS and plain r²SCAN. Each has its own band edges and its own curves, along the line between the two charges' minima. A small v is a vacancy. These missed their lab check: half of 16 in HSE06 were 0.12 to 2.3 eV where the measured activation energy is under 0.09, so a high one doesn't show that the real capture is slow."], "members": [{"member": "(+1/0)", "note": "r²SCAN's rests on an extended curve.", "HSE06": 0.0, "DD-r²SCAN": 0.05, "HISS": 0.0, "r²SCAN": 0.0}, {"member": "(0/-1)", "note": "HSE06's and r²SCAN's rest on an extended curve."}, {"member": "(-1/-2)", "note": "HSE06's, DD-r²SCAN's, HISS's and r²SCAN's rest on an extended curve."}]}]}